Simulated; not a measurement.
{"material": "La(001) on YB₂(10−11) (aluminium diboride structure)", "family": "metal films on borides", "design": {"metal": "La(001)", "substrate": "YB2(10-11)"}, "interface": "La(001) on YB₂(10−11) (aluminium diboride structure)", "metal_structure": "fcc", "model": "A clean film on a clean face, at 0 K. It is strained to a common cell with at least six of its atoms to a layer, and never to a smaller one or a multiple of that, even where the two lattices match, so it usually meets the face at many different sites. The work of adhesion is the work to part them, or twice the metal's surface energy if that is less. The contact angle follows from it by the Young–Dupré equation.", "method": "r²SCAN+rVV10 with PAW at 450 eV, in the DFT code. The learned potential PET-MAD searched for the face's reconstruction and the film's placing, and DFT relaxed the lowest that it found, with the ceramic's lower half held and the film's outer layers rigid. There is no dipole correction. Each material's crystal and surface energy, and an insulator's band edges, were calculated once beforehand, and aren't among this design's timed runs.", "check_against_measurements": {"summary": "The work of adhesion was compared with published wetting, mostly read at second hand (Samsonov 1973, Passerone 2006 and 2007, and others). Nearly all is of liquid drops, whose works were divided by 0.78, the median ratio of the liquids' measured tensions to the calculated surface energies. On 18 pairs, changes were 1.21 J/m² off, against 1.36 for predicting none. All 18 were calculated to wet fully, though 13 were measured at over 90°, perhaps on oxidised faces. Each value is then twice the metal's surface energy, whatever the substrate. With one disputed pair, Cu on TiB₂, the method is no better than predicting no change. The height is unchecked. Those pairs are all on TiB₂, ZrB₂ and HfB₂, so the other borides are unchecked, as are films of Sb, Bi and compounds.", "properties": {"work of adhesion": {"bar": "missed, with an error in a change of 1.21 J/m² where at most 0.45 was allowed, and 55% of signs right where 80% were needed", "least_change_taken_as_resolved": "1.3 J/m²"}}}, "caution": "Some of these results are doubtful; see the notes after them.", "work_of_adhesion_J_per_m2": 1.68, "work_to_part_J_per_m2": 2.23, "work_to_part_before_sides_relax_J_per_m2": 2.87, "work_to_part_by_PET_MAD_J_per_m2": 1.91, "given_back_as_sides_relax_J_per_m2": {"film": 0.45, "ceramic": 0.19}, "contact_angle_degrees": 0, "metal_surface_energy_J_per_m2": 0.84, "ceramic_surface_energy_mean_of_both_faces_J_per_m2": 2.04, "first_layer_above_highest_ceramic_atom_angstrom": 2.36, "first_layer_to_nearest_ceramic_atom": {"La–B": {"least_angstrom": 2.71, "mean_angstrom": 2.94, "film_atoms": 6, "film_atoms_near_the_least": 5, "near_means_within_angstrom": 0.35}, "La–Y": {"least_angstrom": 3.22, "mean_angstrom": 3.38, "film_atoms": 6, "film_atoms_near_the_least": 6, "near_means_within_angstrom": 0.35}}, "in_the_top_angstrom_of_a_cell_of_the_bare_face": "1 Y and 2 B", "area_angstrom2": 79.0, "film_principal_strains": [-0.0041, -0.0332], "angle_as_laid_between_film_shortest_in_plane_bond_and_face_shortest_repeat_degrees": 25.9, "k_mesh": [5, 2, 1], "crystals": ["YB₂ is indexed in P6/mmm, with a = 3.294 Å, c = 3.857 Å, as DFT relaxed it. It started from the Crystallography Open Database's entry 1510853, which PET-MAD relaxed first."], "structure_relaxed_by_PET_MAD": {"cell_angstrom": [[-4.003, 3.116, 0.0], [-9.352, -12.464, 0.0], [0.0, 0.0, 28.964]], "elements": ["B", "B", "B", "B", "B", "Y", "Y", "Y", "Y", "Y", "B", "B", "B", "B", "B", "B", "B", "B", "B", "B", "Y", "Y", "Y", "Y", "Y", "B", "B", "B", "B", "B", "B", "B", "B", "B", "B", "Y", "Y", "Y", "Y", "Y", "B", "B", "B", "B", "B", "B", "B", "B", "B", "B", "Y", "Y", "Y", "Y", "Y", "B", "B", "B", "B", "B", "La", "La", "La", "La", "La", "La", "La", "La", "La", "La", "La", "La", "La", "La", "La", "La", "La", "La", "La", "La", "La", "La", "La", "La"], "positions_angstrom": [[-7.639, -9.57, 5.525], [-6.569, -6.454, 5.525], [-5.499, -3.338, 5.525], [-12.711, -9.57, 5.525], [-4.429, -0.222, 5.525], [-9.108, -7.324, 5.5], [-8.038, -4.208, 5.5], [-6.968, -1.092, 5.5], [-10.178, -10.44, 5.5], [-1.896, -1.092, 5.5], [-11.653, -8.192, 6.014], [-6.58, -8.192, 6.014], [-5.51, -5.076, 6.014], [-3.371, 1.156, 6.014], [-4.441, -1.96, 6.014], [-10.488, -8.592, 7.512], [-9.418, -5.476, 7.512], [-4.345, -5.476, 7.512], [-2.205, 0.756, 7.512], [-3.275, -2.36, 7.512], [-8.023, -9.438, 7.958], [-6.953, -6.322, 7.958], [-5.883, -3.206, 7.958], [-13.095, -9.438, 7.958], [-4.813, -0.09, 7.958], [-9.472, -7.198, 8.277], [-8.402, -4.082, 8.277], [-3.33, -4.082, 8.277], [-10.542, -10.314, 8.277], [-2.26, -0.966, 8.277], [-8.393, -7.571, 9.873], [-7.331, -4.447, 9.86], [-6.265, -1.332, 9.885], [-9.468, -10.681, 9.85], [-1.19, -1.335, 9.868], [-10.913, -8.439, 10.188], [-9.846, -5.337, 10.203], [-4.776, -5.322, 10.196], [-2.642, 0.897, 10.191], [-3.713, -2.21, 10.219], [-8.414, -9.292, 10.603], [-7.344, -6.202, 10.614], [-6.289, -3.054, 10.61], [-0.133, 0.036, 10.596], [-5.219, 0.044, 10.626], [-7.3, -9.68, 12.124], [-6.216, -6.583, 12.108], [-5.19, -3.436, 12.126], [-12.349, -9.694, 12.094], [-4.109, -0.326, 12.132], [-8.759, -7.456, 12.632], [-7.665, -4.374, 12.542], [-6.658, -1.183, 12.683], [-9.788, -10.599, 12.499], [-1.506, -1.204, 12.582], [-11.348, -8.283, 12.716], [-6.277, -8.305, 12.772], [-5.213, -5.154, 12.708], [-3.063, 1.062, 12.756], [-4.178, -2.056, 12.781], [-5.488, -3.356, 15.098], [-7.778, 2.655, 15.001], [-8.595, -6.349, 16.075], [-9.553, -3.371, 15.016], [-11.753, -9.8, 14.972], [-11.638, -6.621, 15.096], [-7.024, -0.634, 17.43], [-3.862, -0.32, 18.153], [-10.426, -4.85, 18.332], [-6.681, -4.163, 17.954], [-14.006, -9.248, 17.623], [-10.285, -8.684, 18.072], [-5.414, -2.328, 20.848], [-5.856, 1.307, 20.848], [-8.531, -6.483, 20.848], [-8.974, -2.847, 20.848], [-11.648, -10.637, 20.848], [-12.091, -7.002, 20.848], [-7.415, -0.77, 23.464], [-3.855, -0.251, 23.464], [-10.532, -4.925, 23.464], [-6.972, -4.405, 23.464], [-13.65, -9.079, 23.464], [-10.09, -8.56, 23.464]]}, "structure_relaxed_by_DFT": {"cell_angstrom": [[-4.003, 3.116, 0.0], [-9.352, -12.464, 0.0], [0.0, 0.0, 28.964]], "elements": ["B", "B", "B", "B", "B", "Y", "Y", "Y", "Y", "Y", "B", "B", "B", "B", "B", "B", "B", "B", "B", "B", "Y", "Y", "Y", "Y", "Y", "B", "B", "B", "B", "B", "B", "B", "B", "B", "B", "Y", "Y", "Y", "Y", "Y", "B", "B", "B", "B", "B", "B", "B", "B", "B", "B", "Y", "Y", "Y", "Y", "Y", "B", "B", "B", "B", "B", "La", "La", "La", "La", "La", "La", "La", "La", "La", "La", "La", "La", "La", "La", "La", "La", "La", "La", "La", "La", "La", "La", "La", "La"], "positions_angstrom": [[-7.639, -9.57, 5.525], [-6.569, -6.454, 5.525], [-5.499, -3.338, 5.525], [-12.711, -9.57, 5.525], [-4.429, -0.222, 5.525], [-9.108, -7.324, 5.5], [-8.038, -4.208, 5.5], [-6.968, -1.092, 5.5], [-10.178, -10.44, 5.5], [-1.896, -1.092, 5.5], [-11.653, -8.192, 6.014], [-6.58, -8.192, 6.014], [-5.51, -5.076, 6.014], [-3.371, 1.156, 6.014], [-4.441, -1.96, 6.014], [-10.488, -8.592, 7.512], [-9.418, -5.476, 7.512], [-4.345, -5.476, 7.512], [-2.205, 0.756, 7.512], [-3.275, -2.36, 7.512], [-8.023, -9.438, 7.958], [-6.953, -6.322, 7.958], [-5.883, -3.206, 7.958], [-13.095, -9.438, 7.958], [-4.813, -0.09, 7.958], [-9.472, -7.198, 8.277], [-8.402, -4.082, 8.277], [-3.33, -4.082, 8.277], [-10.542, -10.314, 8.277], [-2.26, -0.966, 8.277], [-8.408, -7.568, 9.849], [-7.34, -4.441, 9.837], [-6.28, -1.33, 9.847], [-9.485, -10.673, 9.832], [-1.205, -1.329, 9.844], [-10.928, -8.435, 10.161], [-9.854, -5.326, 10.172], [-4.788, -5.321, 10.161], [-2.647, 0.905, 10.16], [-3.715, -2.204, 10.163], [-8.436, -9.28, 10.597], [-7.359, -6.197, 10.606], [-6.302, -3.05, 10.587], [-0.157, 0.045, 10.593], [-5.237, 0.052, 10.609], [-7.355, -9.661, 12.084], [-6.256, -6.564, 12.083], [-5.229, -3.419, 12.052], [-12.42, -9.668, 12.05], [-4.147, -0.318, 12.063], [-8.809, -7.425, 12.596], [-7.698, -4.343, 12.506], [-6.677, -1.178, 12.589], [-9.852, -10.568, 12.475], [-1.564, -1.194, 12.538], [-11.415, -8.264, 12.692], [-6.332, -8.288, 12.748], [-5.245, -5.141, 12.681], [-3.136, 1.072, 12.724], [-4.205, -2.035, 12.718], [-5.257, -3.359, 14.9], [-7.769, 2.656, 14.908], [-8.564, -6.498, 15.986], [-9.594, -3.422, 14.973], [-11.893, -9.833, 14.858], [-11.629, -6.677, 15.037], [-7.147, -0.697, 17.792], [-3.839, -0.284, 18.343], [-10.476, -4.91, 18.308], [-6.935, -4.378, 18.194], [-13.878, -9.236, 17.909], [-10.167, -8.659, 18.141], [-5.409, -2.361, 20.704], [-5.852, 1.274, 20.704], [-8.526, -6.516, 20.704], [-8.969, -2.881, 20.704], [-11.644, -10.671, 20.704], [-12.086, -7.035, 20.704], [-7.41, -0.803, 23.32], [-3.85, -0.284, 23.32], [-10.528, -4.958, 23.32], [-6.968, -4.439, 23.32], [-13.645, -9.113, 23.32], [-10.085, -8.593, 23.32]]}, "work_of_adhesion_is_capped": "The calculated work to part is larger than the metal's own work of cohesion, so the work of adhesion is the latter. The work to part is the interface's, and a margin of under about 0.1 J/m² doesn't settle which would break first.", "notes_on_the_results": {"warnings": ["The first layer's atoms have moved sideways against one another by 1.1 Å in rms, so that layer has turned or rearranged under the rest of the film, and the results are for that structure. In PET-MAD this placing takes 1.91 J/m² to part, against a median of 1.90 for all 16."]}, "run_times": ["search of a film's placings with PET-MAD (84 atoms): 67 s on 16 vCPUs (AMD EPYC).", "r²SCAN+rVV10 relaxation of a slab, 6 runs (24 to 84 atoms): 52 to 765 s each on 16 vCPUs (AMD EPYC, Intel Xeon)."]}